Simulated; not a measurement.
{"formula": "ThCu2", "space_group": "P6/mmm", "property": "electric field gradients and quadrupole couplings", "method": {"name": "r²SCAN", "program": "dft", "known_error": "In our tests on 74 crystals, 83 quadrupole couplings of various elements lay typically 10% from the measured ones, and within 25% four times in five, though small ones can be far off."}, "notes": ["The gradients are for atoms at rest. Vzz is the tensor's principal value of largest size. A coupling is the size of eQVzz/h, for the isotope's tabulated quadrupole moment Q (Stone, IAEA, INDC(NDS)-0833, 2021).", "Spin–orbit coupling is left out, which can move the gradients at and beside Th. In our tests it moved some heavy elements' by next to nothing, and Bi's in Bi₂Se₃ by over half.", "We haven't compared a gradient at Th with measurement, so the known error doesn't cover it."], "caution": "Some of these results are doubtful; see the notes after them.", "structure": {"cell": {"a": 4.357, "c": 3.502}, "sites": [["Th", "1a", 0, 0, 0], ["Cu", "2d", "1/3", "2/3", 0.5]], "relaxed_in": "r²SCAN", "starting_structure": "a measured one from the Crystallography Open Database"}, "values": {"sites": {"Th": {"Vzz_1e21_V_per_m2": 32.7, "asymmetry": 0.0, "isotope": "229Th", "quadrupole_coupling_size_MHz": 2456, "highest_NQR_line_MHz": 737}, "Cu": {"Vzz_1e21_V_per_m2": 8.57, "asymmetry": 0.0, "Vzz_axis": "along c", "isotope": "63Cu", "quadrupole_coupling_size_MHz": 45.6, "highest_NQR_line_MHz": 22.8}}}, "ground_state": {"method": "r²SCAN", "program": "dft", "energy_above_hull_meV_per_atom": 0, "magnetic_order": "none"}, "notes_on_the_results": {"notes": ["By Löwdin's projections, Cu's d orbitals hold 9.66 electrons, and dxy + dx²−y² − (dxz + dyz)/2 − dz² is −0.01, with z along the axis of Vzz. These counts move charge from anions to cations, so they compare only between sites with like neighbours, and to about 0.03 electron. A positive imbalance makes Vzz more positive, but uneven p orbitals, which aren't counted, often outweigh it.", "At Th, a coarser mesh of k-points may change the gradient by up to a quarter, or by 0.04 × 10²¹ V/m² where it is small.", "The remaining notes are on the crystal's structure and ground state.", "Learned potentials relaxed some other structures of this formula and put them higher, and DFT didn't calculate them, so one may still be lower."]}, "run_times": {"this_property": ["r²SCAN single point with electric field gradients (3 atoms, 21,632 k-points): 15 s on 16 vCPUs (AMD EPYC).", "r²SCAN single point with electric field gradients (3 atoms, 8,303 k-points): 16 s on 4 vCPUs (AMD EPYC).", "r²SCAN single point (3 atoms, 4,275 k-points): 14 s on 4 vCPUs (AMD EPYC).", "Together these used 6.0 vCPU-minutes."]}}